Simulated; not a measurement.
{"material": "amorphous La₀.₇Ti₀.₃O₁.₄₁N₀.₁₆ on GaN", "family": "amorphous insulators on GaN and silicon carbide", "design": {"channel": "GaN", "host": "La", "guest": "Ti", "share": 0.3, "nitrogen": 0.1}, "what": "one periodic stack of amorphous La₀.₇Ti₀.₃O₁.₄₁N₀.₁₆ and GaN(0001), with two interfaces", "formula": "Ga120La27Ti12H18N127O63", "method": "Quenched from the melt with the learned potential PET-MAD, and partly relaxed in r²SCAN with the channel's inner planes held. The barriers use this stack's line-up, HSE06 edges for the channel, and dielectric-dependent PBE0 edges for the vibrating glass. The channel is two mirrored halves, whose backs are capped with hydrogen and face each other across a gap.", "check_against_measurements": {"summary": "Barriers for holes were compared with 18 photoemission values from three groups, mostly of simple oxides on GaN. A change of insulator within one group's values was 0.63 eV off, against 1.03 eV for predicting no change, but among the metal oxides alone it was hardly better than predicting no change. Barriers for electrons failed the same check (1.6 eV off, no better than no change), and oxynitrides, the interface's own dipole and the other properties are unchecked.", "properties": {"barrier for holes": {"bar": "missed, with an error in a change of 0.63 eV, where 0.5 was allowed and predicting no change gives 1.03", "least_change_taken_as_resolved": "0.65 eV"}}, "failed": {"barrier for electrons": "an error in a change of 1.63 eV, against a bar of 0.50 and 1.60 for predicting no change"}}, "known_limit": "Against 12 measured cases on GaN and SiC, ten of this method's conduction edges were within about 0.8 eV, as often high as low. MgO's was about 3 eV too low, and that of an oxide of Al and Ti 1.5 eV too high. So a change in the barrier for electrons between insulators was no better than predicting none.", "caveats": ["By our own rule, a cell is partly crystallised if its cations' strongest Bragg peak is over half a perfect crystal's. Glassy ones have 0.15 to 0.4 of it, and some lie between.", "The hybrid's gaps of these glasses can miss those of real films by about 2 eV either way. Silica's is 9.9 eV against a measured 8.9 (Afanas'ev and Stesmans, 2000), and MgO's barriers on GaN are 2.3 eV for holes and 0.1 for electrons, against a measured 1.2 and 2.8 (Supardan and colleagues, 2019)."], "against_photoemission": "This very pair wasn't compared. In the check's La₂O₃ on GaN, the barrier for holes is 0.97 eV below one group's measured value. Nitrogen moves the valence edge, and this design may miss by another amount.", "quench_ps": 13.8, "partly_crystallised": false, "strongest_bragg_peak_of_the_cations": 0.22, "barriers_ev": {"electrons": 1.54, "holes": 0.135}, "r2scan_gap_at_one_k_point_ev": 1.787, "largest_force_left_ev_angstrom": 0.245, "structure_from_learned_potential": {"lattice_angstrom": [[9.567, 5.524, 0.0], [-9.567, 5.524, 0.0], [0.0, 0.0, 47.488]], "sites_fractional": [["Ga", 0.9952, 0.5008, 0.5792], ["Ga", 0.1707, 0.8277, 0.5917], ["Ga", 0.0031, 0.0007, 0.5932], ["Ga", 0.17, 0.3364, 0.5891], ["Ga", 0.3436, 0.665, 0.5886], ["Ga", 0.335, 0.1626, 0.5875], ["Ga", 0.5003, 0.4956, 0.5942], ["Ga", 0.6663, 0.8358, 0.595], ["Ga", 0.4974, 0.9988, 0.5915], ["Ga", 0.6656, 0.3303, 0.5939], ["Ga", 0.8375, 0.6695, 0.5942], ["Ga", 0.8304, 0.1622, 0.5822], ["N", 0.17, 0.6616, 0.5759], ["N", 0.3312, 0.9933, 0.5761], ["N", 0.166, 0.1673, 0.5769], ["N", 0.3376, 0.4961, 0.5761], ["N", 0.5047, 0.8366, 0.5771], ["N", 0.5042, 0.3322, 0.5775], ["N", 0.6686, 0.6687, 0.5805], ["N", 0.8355, 0.9974, 0.5776], ["N", 0.6656, 0.1664, 0.5772], ["N", 0.8273, 0.499, 0.5772], ["N", 0.0039, 0.8339, 0.5787], ["N", 0.9988, 0.3326, 0.5763], ["Ga", 0.1708, 0.6701, 0.5346], ["Ga", 0.333, 0.9987, 0.5357], ["Ga", 0.166, 0.1656, 0.536], ["Ga", 0.3352, 0.4996, 0.5357], ["Ga", 0.5021, 0.8348, 0.5364], ["Ga", 0.5006, 0.3344, 0.5366], ["Ga", 0.6663, 0.667, 0.5382], ["Ga", 0.8333, 0.9958, 0.5358], ["Ga", 0.6635, 0.1668, 0.5355], ["Ga", 0.8278, 0.5001, 0.5353], ["Ga", 0.0005, 0.8333, 0.5373], ["Ga", 0.0016, 0.3323, 0.5336], ["N", 0.0, 0.5, 0.5227], ["N", 0.1667, 0.8333, 0.5227], ["N", 0.0, 0.0, 0.5227], ["N", 0.1667, 0.3333, 0.5227], ["N", 0.3333, 0.6667, 0.5227], ["N", 0.3333, 0.1667, 0.5227], ["N", 0.5, 0.5, 0.5227], ["N", 0.6667, 0.8333, 0.5227], ["N", 0.5, 0.0, 0.5227], ["N", 0.6667, 0.3333, 0.5227], ["N", 0.8333, 0.6667, 0.5227], ["N", 0.8333, 0.1667, 0.5227], ["Ga", 0.0, 0.5, 0.4815], ["Ga", 0.1667, 0.8333, 0.4815], ["Ga", 0.0, 0.0, 0.4815], ["Ga", 0.1667, 0.3333, 0.4815], ["Ga", 0.3333, 0.6667, 0.4815], ["Ga", 0.3333, 0.1667, 0.4815], ["Ga", 0.5, 0.5, 0.4815], ["Ga", 0.6667, 0.8333, 0.4815], ["Ga", 0.5, 0.0, 0.4815], ["Ga", 0.6667, 0.3333, 0.4815], ["Ga", 0.8333, 0.6667, 0.4815], ["Ga", 0.8333, 0.1667, 0.4815], ["N", 0.1667, 0.6667, 0.468], ["N", 0.3333, 1.0, 0.468], ["N", 0.1667, 0.1667, 0.468], ["N", 0.3333, 0.5, 0.468], ["N", 0.5, 0.8333, 0.468], ["N", 0.5, 0.3333, 0.468], ["N", 0.6667, 0.6667, 0.468], ["N", 0.8333, 1.0, 0.468], ["N", 0.6667, 0.1667, 0.468], ["N", 0.8333, 0.5, 0.468], ["N", 0.0, 0.8333, 0.468], ["N", 1.0, 0.3333, 0.468], ["Ga", 0.1667, 0.6667, 0.4268], ["Ga", 0.3333, 1.0, 0.4268], ["Ga", 0.1667, 0.1667, 0.4268], ["Ga", 0.3333, 0.5, 0.4268], ["Ga", 0.5, 0.8333, 0.4268], ["Ga", 0.5, 0.3333, 0.4268], ["Ga", 0.6667, 0.6667, 0.4268], ["Ga", 0.8333, 1.0, 0.4268], ["Ga", 0.6667, 0.1667, 0.4268], ["Ga", 0.8333, 0.5, 0.4268], ["Ga", 0.0, 0.8333, 0.4268], ["Ga", 1.0, 0.3333, 0.4268], ["N", 0.0, 0.5, 0.4133], ["N", 0.1667, 0.8333, 0.4133], ["N", 0.0, 0.0, 0.4133], ["N", 0.1667, 0.3333, 0.4133], ["N", 0.3333, 0.6667, 0.4133], ["N", 0.3333, 0.1667, 0.4133], ["N", 0.5, 0.5, 0.4133], ["N", 0.6667, 0.8333, 0.4133], ["N", 0.5, 0.0, 0.4133], ["N", 0.6667, 0.3333, 0.4133], ["N", 0.8333, 0.6667, 0.4133], ["N", 0.8333, 0.1667, 0.4133], ["Ga", 0.0, 0.5, 0.3721], ["Ga", 0.1667, 0.8333, 0.3721], ["Ga", 0.0, 0.0, 0.3721], ["Ga", 0.1667, 0.3333, 0.3721], ["Ga", 0.3333, 0.6667, 0.3721], ["Ga", 0.3333, 0.1667, 0.3721], ["Ga", 0.5, 0.5, 0.3721], ["Ga", 0.6667, 0.8333, 0.3721], ["Ga", 0.5, 0.0, 0.3721], ["Ga", 0.6667, 0.3333, 0.3721], ["Ga", 0.8333, 0.6667, 0.3721], ["Ga", 0.8333, 0.1667, 0.3721], ["N", 0.1667, 0.6667, 0.3586], ["N", 0.3333, 1.0, 0.3586], ["N", 0.1667, 0.1667, 0.3586], ["N", 0.3333, 0.5, 0.3586], ["N", 0.5, 0.8333, 0.3586], ["N", 0.5, 0.3333, 0.3586], ["N", 0.6667, 0.6667, 0.3586], ["N", 0.8333, 1.0, 0.3586], ["N", 0.6667, 0.1667, 0.3586], ["N", 0.8333, 0.5, 0.3586], ["N", 0.0, 0.8333, 0.3586], ["N", 1.0, 0.3333, 0.3586], ["H", 0.3333, 1.0, 0.3371], ["H", 0.1667, 0.1667, 0.3371], ["H", 0.3333, 0.5, 0.3371], ["H", 0.5, 0.8333, 0.3371], ["H", 0.6667, 0.6667, 0.3371], ["H", 0.6667, 0.1667, 0.3371], ["H", 0.8333, 0.5, 0.3371], ["H", 0.0, 0.8333, 0.3371], ["H", 1.0, 0.3333, 0.3371], ["Ga", 0.9919, 0.4994, 0.9964], ["Ga", 0.1708, 0.8407, 0.9971], ["Ga", 0.0009, 0.0049, 0.9964], ["Ga", 0.1574, 0.3393, 0.9987], ["Ga", 0.3286, 0.6646, 0.0086], ["Ga", 0.33, 0.1713, 0.0013], ["Ga", 0.4938, 0.4973, 0.0012], ["Ga", 0.6642, 0.83, 0.0012], ["Ga", 0.4978, 0.9967, 0.0022], ["Ga", 0.6613, 0.3324, 0.0013], ["Ga", 0.8331, 0.6717, 0.001], ["Ga", 0.8312, 0.1656, 0.0005], ["N", 0.1611, 0.6671, 0.012], ["N", 0.3339, 0.0034, 0.0136], ["N", 0.1611, 0.1717, 0.0127], ["N", 0.3266, 0.4973, 0.015], ["N", 0.498, 0.8304, 0.0151], ["N", 0.4972, 0.335, 0.0146], ["N", 0.6625, 0.6646, 0.014], ["N", 0.8317, 0.9977, 0.0128], ["N", 0.6641, 0.1654, 0.0137], ["N", 0.83, 0.5022, 0.0135], ["N", 0.0035, 0.8392, 0.0118], ["N", 0.9912, 0.3359, 0.0133], ["Ga", 0.1626, 0.6665, 0.0548], ["Ga", 0.3328, 0.0003, 0.0547], ["Ga", 0.165, 0.167, 0.054], ["Ga", 0.3322, 0.4972, 0.0561], ["Ga", 0.5017, 0.8344, 0.0564], ["Ga", 0.4999, 0.3333, 0.0553], ["Ga", 0.6664, 0.6661, 0.0551], ["Ga", 0.8346, 0.0002, 0.0543], ["Ga", 0.6673, 0.1672, 0.055], ["Ga", 0.8334, 0.5003, 0.0544], ["Ga", 0.0011, 0.8352, 0.0537], ["Ga", 0.9991, 0.3343, 0.0543], ["N", 0.0, 0.5, 0.0682], ["N", 0.1667, 0.8333, 0.0682], ["N", 0.0, 0.0, 0.0682], ["N", 0.1667, 0.3333, 0.0682], ["N", 0.3333, 0.6667, 0.0682], ["N", 0.3333, 0.1667, 0.0682], ["N", 0.5, 0.5, 0.0682], ["N", 0.6667, 0.8333, 0.0682], ["N", 0.5, 0.0, 0.0682], ["N", 0.6667, 0.3333, 0.0682], ["N", 0.8333, 0.6667, 0.0682], ["N", 0.8333, 0.1667, 0.0682], ["Ga", 0.0, 0.5, 0.1094], ["Ga", 0.1667, 0.8333, 0.1094], ["Ga", 0.0, 0.0, 0.1094], ["Ga", 0.1667, 0.3333, 0.1094], ["Ga", 0.3333, 0.6667, 0.1094], ["Ga", 0.3333, 0.1667, 0.1094], ["Ga", 0.5, 0.5, 0.1094], ["Ga", 0.6667, 0.8333, 0.1094], ["Ga", 0.5, 0.0, 0.1094], ["Ga", 0.6667, 0.3333, 0.1094], ["Ga", 0.8333, 0.6667, 0.1094], ["Ga", 0.8333, 0.1667, 0.1094], ["N", 0.1667, 0.6667, 0.1229], ["N", 0.3333, 1.0, 0.1229], ["N", 0.1667, 0.1667, 0.1229], ["N", 0.3333, 0.5, 0.1229], ["N", 0.5, 0.8333, 0.1229], ["N", 0.5, 0.3333, 0.1229], ["N", 0.6667, 0.6667, 0.1229], ["N", 0.8333, 1.0, 0.1229], ["N", 0.6667, 0.1667, 0.1229], ["N", 0.8333, 0.5, 0.1229], ["N", 0.0, 0.8333, 0.1229], ["N", 1.0, 0.3333, 0.1229], ["Ga", 0.1667, 0.6667, 0.1641], ["Ga", 0.3333, 1.0, 0.1641], ["Ga", 0.1667, 0.1667, 0.1641], ["Ga", 0.3333, 0.5, 0.1641], ["Ga", 0.5, 0.8333, 0.1641], ["Ga", 0.5, 0.3333, 0.1641], ["Ga", 0.6667, 0.6667, 0.1641], ["Ga", 0.8333, 1.0, 0.1641], ["Ga", 0.6667, 0.1667, 0.1641], ["Ga", 0.8333, 0.5, 0.1641], ["Ga", 0.0, 0.8333, 0.1641], ["Ga", 1.0, 0.3333, 0.1641], ["N", 0.0, 0.5, 0.1776], ["N", 0.1667, 0.8333, 0.1776], ["N", 0.0, 0.0, 0.1776], ["N", 0.1667, 0.3333, 0.1776], ["N", 0.3333, 0.6667, 0.1776], ["N", 0.3333, 0.1667, 0.1776], ["N", 0.5, 0.5, 0.1776], ["N", 0.6667, 0.8333, 0.1776], ["N", 0.5, 0.0, 0.1776], ["N", 0.6667, 0.3333, 0.1776], ["N", 0.8333, 0.6667, 0.1776], ["N", 0.8333, 0.1667, 0.1776], ["Ga", 0.0, 0.5, 0.2188], ["Ga", 0.1667, 0.8333, 0.2188], ["Ga", 0.0, 0.0, 0.2188], ["Ga", 0.1667, 0.3333, 0.2188], ["Ga", 0.3333, 0.6667, 0.2188], ["Ga", 0.3333, 0.1667, 0.2188], ["Ga", 0.5, 0.5, 0.2188], ["Ga", 0.6667, 0.8333, 0.2188], ["Ga", 0.5, 0.0, 0.2188], ["Ga", 0.6667, 0.3333, 0.2188], ["Ga", 0.8333, 0.6667, 0.2188], ["Ga", 0.8333, 0.1667, 0.2188], ["N", 0.1667, 0.6667, 0.2322], ["N", 0.3333, 1.0, 0.2322], ["N", 0.1667, 0.1667, 0.2322], ["N", 0.3333, 0.5, 0.2322], ["N", 0.5, 0.8333, 0.2322], ["N", 0.5, 0.3333, 0.2322], ["N", 0.6667, 0.6667, 0.2322], ["N", 0.8333, 1.0, 0.2322], ["N", 0.6667, 0.1667, 0.2322], ["N", 0.8333, 0.5, 0.2322], ["N", 0.0, 0.8333, 0.2322], ["N", 1.0, 0.3333, 0.2322], ["H", 0.3333, 1.0, 0.2537], ["H", 0.1667, 0.1667, 0.2537], ["H", 0.3333, 0.5, 0.2537], ["H", 0.5, 0.8333, 0.2537], ["H", 0.6667, 0.6667, 0.2537], ["H", 0.6667, 0.1667, 0.2537], ["H", 0.8333, 0.5, 0.2537], ["H", 0.0, 0.8333, 0.2537], ["H", 1.0, 0.3333, 0.2537], ["O", 0.8933, 0.7629, 0.8218], ["N", 0.1443, 0.6567, 0.8056], ["La", 0.463, 0.1604, 0.7715], ["La", 0.4494, 0.8347, 0.6577], ["O", 0.4521, 0.4999, 0.9637], ["La", 0.4186, 0.0827, 0.936], ["O", 0.2184, 0.8623, 0.9597], ["Ti", 0.1066, 0.4812, 0.7993], ["O", 0.101, 0.2426, 0.7724], ["O", 0.3463, 0.8864, 0.8961], ["O", 0.3717, 0.9135, 0.7917], ["La", 0.4653, 0.5714, 0.7466], ["O", 0.2538, 0.4137, 0.7186], ["O", 0.6971, 0.6675, 0.7627], ["O", 0.4855, 0.0144, 0.6291], ["O", 0.0062, 0.0172, 0.9574], ["O", 0.6712, 0.8821, 0.6321], ["O", 0.5832, 0.6942, 0.7064], ["O", 0.0547, 0.2709, 0.9011], ["La", 0.129, 0.8965, 0.8023], ["O", 0.2829, 0.1124, 0.9019], ["O", 0.3331, 0.1869, 0.9632], ["O", 0.8196, 0.1374, 0.9608], ["O", 0.9806, 0.9556, 0.7623], ["O", 0.7503, 0.434, 0.8395], ["La", 0.7771, 0.4965, 0.6675], ["O", 0.6467, 0.123, 0.9194], ["La", 0.4675, 0.1707, 0.6624], ["La", 0.8976, 0.6017, 0.8723], ["Ti", 0.6675, 0.999, 0.9435], ["O", 0.3946, 0.6394, 0.9158], ["O", 0.2484, 0.0423, 0.7395], ["N", 0.2182, 0.7463, 0.7405], ["La", 0.5943, 0.9103, 0.8067], ["O", 0.5568, 0.3868, 0.6867], ["O", 0.1617, 0.8588, 0.8503], ["O", 0.3143, 0.1424, 0.6258], ["La", 0.0653, 0.8606, 0.658], ["La", 0.698, 0.5425, 0.8001], ["O", 0.6934, 0.9177, 0.9106], ["O", 0.4714, 0.3838, 0.7738], ["O", 0.6461, 0.8177, 0.9615], ["Ti", 0.757, 0.2781, 0.8317], ["O", 0.2715, 0.5446, 0.7779], ["La", 0.1186, 0.5371, 0.6422], ["La", 0.006, 0.2184, 0.8561], ["O", 0.1735, 0.7793, 0.6288], ["N", 0.0189, 0.9963, 0.8751], ["La", 0.1889, 0.2311, 0.9345], ["Ti", 0.8843, 0.8896, 0.8479], ["La", 0.8659, 0.8468, 0.9244], ["Ti", 0.5231, 0.6465, 0.9406], ["Ti", 0.2973, 0.9249, 0.7226], ["Ti", 0.158, 0.9497, 0.8836], ["La", 0.2436, 0.6973, 0.8542], ["La", 0.827, 0.7895, 0.7234], ["La", 0.6702, 0.9899, 0.7265], ["O", 0.9928, 0.4423, 0.7649], ["La", 0.3071, 0.3374, 0.8078], ["N", 0.0121, 0.0231, 0.6329], ["La", 0.5395, 0.6303, 0.8724], ["O", 0.4877, 0.4702, 0.6318], ["O", 0.8091, 0.2422, 0.8667], ["O", 0.4944, 0.7902, 0.7645], ["O", 0.8727, 0.6654, 0.6317], ["O", 0.7049, 0.3114, 0.7872], ["O", 0.6785, 0.323, 0.632], ["O", 0.4812, 0.7843, 0.8492], ["N", 0.9657, 0.5127, 0.957], ["O", 0.9176, 0.3036, 0.8127], ["O", 0.5157, 0.5135, 0.8302], ["La", 0.5936, 0.004, 0.8768], ["O", 0.1344, 0.3636, 0.9613], ["O", 0.6305, 0.6191, 0.9171], ["O", 0.9587, 0.4403, 0.6774], ["O", 0.6001, 0.1052, 0.8291], ["O", 0.0447, 0.7979, 0.9065], ["O", 0.2953, 0.9317, 0.6839], ["O", 0.7712, 0.9677, 0.8439], ["O", 0.7779, 0.7374, 0.8722], ["O", 0.078, 0.5654, 0.8876], ["O", 0.9279, 0.7092, 0.6928], ["Ti", 0.9641, 0.0777, 0.7838], ["O", 0.3498, 0.6486, 0.6264], ["La", 0.1023, 0.5091, 0.7178], ["La", 0.4161, 0.4846, 0.6747], ["N", 0.2382, 0.205, 0.6758], ["O", 0.7903, 0.0743, 0.7772], ["O", 0.4776, 0.0249, 0.7328], ["O", 0.1467, 0.3355, 0.6284], ["La", 0.8375, 0.0705, 0.659], ["La", 0.1966, 0.6972, 0.9288], ["La", 0.1335, 0.1648, 0.7218], ["O", 0.8182, 0.6727, 0.9617], ["O", 0.7937, 0.4671, 0.9108], ["O", 0.0199, 0.0558, 0.8186], ["O", 0.7859, 0.2345, 0.7348], ["N", 0.8899, 0.0169, 0.7033], ["La", 0.9065, 0.322, 0.923], ["O", 0.511, 0.966, 0.9637], ["Ti", 0.7961, 0.5043, 0.948], ["O", 0.658, 0.3368, 0.9623], ["Ti", 0.1853, 0.1904, 0.64], ["Ti", 0.8345, 0.2763, 0.7701], ["Ti", 0.3016, 0.7414, 0.7735], ["O", 0.3011, 0.1297, 0.804], ["O", 0.6352, 0.0261, 0.6813], ["O", 0.1802, 0.44, 0.833], ["O", 0.257, 0.6119, 0.6794]]}, "structure_after_r2scan": {"lattice_angstrom": [[9.567, 5.524, 0.0], [-9.567, 5.524, 0.0], [0.0, 0.0, 47.488]], "sites_fractional": [["Ga", 0.9973, 0.501, 0.5806], ["Ga", 0.1682, 0.8249, 0.5911], ["Ga", 0.0066, 0.0046, 0.5943], ["Ga", 0.1655, 0.3355, 0.5894], ["Ga", 0.3469, 0.6673, 0.5885], ["Ga", 0.3362, 0.1588, 0.5895], ["Ga", 0.4862, 0.4844, 0.5941], ["Ga", 0.6693, 0.836, 0.5953], ["Ga", 0.4979, 0.9961, 0.5914], ["Ga", 0.6693, 0.3313, 0.5936], ["Ga", 0.8353, 0.669, 0.5949], ["Ga", 0.8292, 0.1602, 0.5833], ["N", 0.1721, 0.661, 0.5757], ["N", 0.3312, 0.9912, 0.5763], ["N", 0.171, 0.1697, 0.5773], ["N", 0.3325, 0.4954, 0.5757], ["N", 0.5086, 0.8373, 0.5767], ["N", 0.5041, 0.3289, 0.5779], ["N", 0.6613, 0.6613, 0.5815], ["N", 0.8377, 0.9974, 0.5775], ["N", 0.6653, 0.1655, 0.5771], ["N", 0.8302, 0.5009, 0.5774], ["N", 0.002, 0.8337, 0.5788], ["N", 0.9959, 0.331, 0.5757], ["Ga", 0.1705, 0.6694, 0.5348], ["Ga", 0.333, 0.9989, 0.5361], ["Ga", 0.167, 0.1661, 0.5366], ["Ga", 0.3343, 0.4994, 0.5357], ["Ga", 0.5027, 0.8351, 0.5364], ["Ga", 0.5003, 0.3335, 0.5371], ["Ga", 0.665, 0.6657, 0.5388], ["Ga", 0.8338, 0.9962, 0.5361], ["Ga", 0.6639, 0.1667, 0.5358], ["Ga", 0.8288, 0.5005, 0.5358], ["Ga", 0.0, 0.8336, 0.5376], ["Ga", 0.001, 0.3322, 0.534], ["N", 0.0, 0.5, 0.5227], ["N", 0.1667, 0.8333, 0.5227], ["N", 0.0, 0.0, 0.5227], ["N", 0.1667, 0.3333, 0.5227], ["N", 0.3333, 0.6667, 0.5227], ["N", 0.3333, 0.1667, 0.5227], ["N", 0.5, 0.5, 0.5227], ["N", 0.6667, 0.8333, 0.5227], ["N", 0.5, 0.0, 0.5227], ["N", 0.6667, 0.3333, 0.5227], ["N", 0.8333, 0.6667, 0.5227], ["N", 0.8333, 0.1667, 0.5227], ["Ga", 0.0, 0.5, 0.4815], ["Ga", 0.1667, 0.8333, 0.4815], ["Ga", 0.0, 0.0, 0.4815], ["Ga", 0.1667, 0.3333, 0.4815], ["Ga", 0.3333, 0.6667, 0.4815], ["Ga", 0.3333, 0.1667, 0.4815], ["Ga", 0.5, 0.5, 0.4815], ["Ga", 0.6667, 0.8333, 0.4815], ["Ga", 0.5, 0.0, 0.4815], ["Ga", 0.6667, 0.3333, 0.4815], ["Ga", 0.8333, 0.6667, 0.4815], ["Ga", 0.8333, 0.1667, 0.4815], ["N", 0.1667, 0.6667, 0.468], ["N", 0.3333, 1.0, 0.468], ["N", 0.1667, 0.1667, 0.468], ["N", 0.3333, 0.5, 0.468], ["N", 0.5, 0.8333, 0.468], ["N", 0.5, 0.3333, 0.468], ["N", 0.6667, 0.6667, 0.468], ["N", 0.8333, 1.0, 0.468], ["N", 0.6667, 0.1667, 0.468], ["N", 0.8333, 0.5, 0.468], ["N", 0.0, 0.8333, 0.468], ["N", 1.0, 0.3333, 0.468], ["Ga", 0.1667, 0.6667, 0.4268], ["Ga", 0.3333, 1.0, 0.4268], ["Ga", 0.1667, 0.1667, 0.4268], ["Ga", 0.3333, 0.5, 0.4268], ["Ga", 0.5, 0.8333, 0.4268], ["Ga", 0.5, 0.3333, 0.4268], ["Ga", 0.6667, 0.6667, 0.4268], ["Ga", 0.8333, 1.0, 0.4268], ["Ga", 0.6667, 0.1667, 0.4268], ["Ga", 0.8333, 0.5, 0.4268], ["Ga", 0.0, 0.8333, 0.4268], ["Ga", 1.0, 0.3333, 0.4268], ["N", 0.0, 0.5, 0.4133], ["N", 0.1667, 0.8333, 0.4133], ["N", 0.0, 0.0, 0.4133], ["N", 0.1667, 0.3333, 0.4133], ["N", 0.3333, 0.6667, 0.4133], ["N", 0.3333, 0.1667, 0.4133], ["N", 0.5, 0.5, 0.4133], ["N", 0.6667, 0.8333, 0.4133], ["N", 0.5, 0.0, 0.4133], ["N", 0.6667, 0.3333, 0.4133], ["N", 0.8333, 0.6667, 0.4133], ["N", 0.8333, 0.1667, 0.4133], ["Ga", 0.0, 0.5, 0.3721], ["Ga", 0.1667, 0.8333, 0.3721], ["Ga", 0.0, 0.0, 0.3721], ["Ga", 0.1667, 0.3333, 0.3721], ["Ga", 0.3333, 0.6667, 0.3721], ["Ga", 0.3333, 0.1667, 0.3721], ["Ga", 0.5, 0.5, 0.3721], ["Ga", 0.6667, 0.8333, 0.3721], ["Ga", 0.5, 0.0, 0.3721], ["Ga", 0.6667, 0.3333, 0.3721], ["Ga", 0.8333, 0.6667, 0.3721], ["Ga", 0.8333, 0.1667, 0.3721], ["N", 0.1667, 0.6667, 0.3586], ["N", 0.3333, 1.0, 0.3586], ["N", 0.1667, 0.1667, 0.3586], ["N", 0.3333, 0.5, 0.3586], ["N", 0.5, 0.8333, 0.3586], ["N", 0.5, 0.3333, 0.3586], ["N", 0.6667, 0.6667, 0.3586], ["N", 0.8333, 1.0, 0.3586], ["N", 0.6667, 0.1667, 0.3586], ["N", 0.8333, 0.5, 0.3586], ["N", 0.0, 0.8333, 0.3586], ["N", 1.0, 0.3333, 0.3586], ["H", 0.3333, 1.0, 0.3371], ["H", 0.1667, 0.1667, 0.3371], ["H", 0.3333, 0.5, 0.3371], ["H", 0.5, 0.8333, 0.3371], ["H", 0.6667, 0.6667, 0.3371], ["H", 0.6667, 0.1667, 0.3371], ["H", 0.8333, 0.5, 0.3371], ["H", 0.0, 0.8333, 0.3371], ["H", 1.0, 0.3333, 0.3371], ["Ga", 0.9959, 0.5017, 0.9963], ["Ga", 0.1747, 0.8426, 0.9971], ["Ga", 0.0017, 0.0045, 0.9969], ["Ga", 0.1611, 0.3397, 0.9987], ["Ga", 0.3308, 0.6655, 0.0081], ["Ga", 0.3323, 0.1725, 0.0009], ["Ga", 0.4966, 0.5, 0.001], ["Ga", 0.6666, 0.8321, 0.0009], ["Ga", 0.5004, 0.9992, 0.0017], ["Ga", 0.6641, 0.3349, 0.0007], ["Ga", 0.8356, 0.6733, 0.001], ["Ga", 0.8353, 0.1696, 0.0006], ["N", 0.1642, 0.669, 0.0125], ["N", 0.3372, 0.006, 0.0139], ["N", 0.1631, 0.1716, 0.0129], ["N", 0.3295, 0.4986, 0.0151], ["N", 0.5001, 0.8322, 0.0148], ["N", 0.4999, 0.3372, 0.0144], ["N", 0.6655, 0.6672, 0.014], ["N", 0.8334, 0.0, 0.013], ["N", 0.6672, 0.1683, 0.0136], ["N", 0.8325, 0.5036, 0.0135], ["N", 0.0063, 0.84, 0.0121], ["N", 0.9958, 0.3384, 0.0135], ["Ga", 0.163, 0.6666, 0.0545], ["Ga", 0.3333, 0.0007, 0.0545], ["Ga", 0.1654, 0.167, 0.0538], ["Ga", 0.3324, 0.4974, 0.0558], ["Ga", 0.5017, 0.8347, 0.056], ["Ga", 0.5002, 0.3335, 0.0549], ["Ga", 0.6667, 0.6664, 0.0548], ["Ga", 0.8347, 0.0005, 0.0542], ["Ga", 0.6675, 0.1677, 0.0546], ["Ga", 0.8335, 0.5004, 0.0542], ["Ga", 0.0016, 0.8353, 0.0536], ["Ga", 0.9997, 0.3346, 0.0542], ["N", 0.0, 0.5, 0.0682], ["N", 0.1667, 0.8333, 0.0682], ["N", 0.0, 0.0, 0.0682], ["N", 0.1667, 0.3333, 0.0682], ["N", 0.3333, 0.6667, 0.0682], ["N", 0.3333, 0.1667, 0.0682], ["N", 0.5, 0.5, 0.0682], ["N", 0.6667, 0.8333, 0.0682], ["N", 0.5, 0.0, 0.0682], ["N", 0.6667, 0.3333, 0.0682], ["N", 0.8333, 0.6667, 0.0682], ["N", 0.8333, 0.1667, 0.0682], ["Ga", 0.0, 0.5, 0.1094], ["Ga", 0.1667, 0.8333, 0.1094], ["Ga", 0.0, 0.0, 0.1094], ["Ga", 0.1667, 0.3333, 0.1094], ["Ga", 0.3333, 0.6667, 0.1094], ["Ga", 0.3333, 0.1667, 0.1094], ["Ga", 0.5, 0.5, 0.1094], ["Ga", 0.6667, 0.8333, 0.1094], ["Ga", 0.5, 0.0, 0.1094], ["Ga", 0.6667, 0.3333, 0.1094], ["Ga", 0.8333, 0.6667, 0.1094], ["Ga", 0.8333, 0.1667, 0.1094], ["N", 0.1667, 0.6667, 0.1229], ["N", 0.3333, 1.0, 0.1229], ["N", 0.1667, 0.1667, 0.1229], ["N", 0.3333, 0.5, 0.1229], ["N", 0.5, 0.8333, 0.1229], ["N", 0.5, 0.3333, 0.1229], ["N", 0.6667, 0.6667, 0.1229], ["N", 0.8333, 1.0, 0.1229], ["N", 0.6667, 0.1667, 0.1229], ["N", 0.8333, 0.5, 0.1229], ["N", 0.0, 0.8333, 0.1229], ["N", 1.0, 0.3333, 0.1229], ["Ga", 0.1667, 0.6667, 0.1641], ["Ga", 0.3333, 1.0, 0.1641], ["Ga", 0.1667, 0.1667, 0.1641], ["Ga", 0.3333, 0.5, 0.1641], ["Ga", 0.5, 0.8333, 0.1641], ["Ga", 0.5, 0.3333, 0.1641], ["Ga", 0.6667, 0.6667, 0.1641], ["Ga", 0.8333, 1.0, 0.1641], ["Ga", 0.6667, 0.1667, 0.1641], ["Ga", 0.8333, 0.5, 0.1641], ["Ga", 0.0, 0.8333, 0.1641], ["Ga", 1.0, 0.3333, 0.1641], ["N", 0.0, 0.5, 0.1776], ["N", 0.1667, 0.8333, 0.1776], ["N", 0.0, 0.0, 0.1776], ["N", 0.1667, 0.3333, 0.1776], ["N", 0.3333, 0.6667, 0.1776], ["N", 0.3333, 0.1667, 0.1776], ["N", 0.5, 0.5, 0.1776], ["N", 0.6667, 0.8333, 0.1776], ["N", 0.5, 0.0, 0.1776], ["N", 0.6667, 0.3333, 0.1776], ["N", 0.8333, 0.6667, 0.1776], ["N", 0.8333, 0.1667, 0.1776], ["Ga", 0.0, 0.5, 0.2188], ["Ga", 0.1667, 0.8333, 0.2188], ["Ga", 0.0, 0.0, 0.2188], ["Ga", 0.1667, 0.3333, 0.2188], ["Ga", 0.3333, 0.6667, 0.2188], ["Ga", 0.3333, 0.1667, 0.2188], ["Ga", 0.5, 0.5, 0.2188], ["Ga", 0.6667, 0.8333, 0.2188], ["Ga", 0.5, 0.0, 0.2188], ["Ga", 0.6667, 0.3333, 0.2188], ["Ga", 0.8333, 0.6667, 0.2188], ["Ga", 0.8333, 0.1667, 0.2188], ["N", 0.1667, 0.6667, 0.2322], ["N", 0.3333, 1.0, 0.2322], ["N", 0.1667, 0.1667, 0.2322], ["N", 0.3333, 0.5, 0.2322], ["N", 0.5, 0.8333, 0.2322], ["N", 0.5, 0.3333, 0.2322], ["N", 0.6667, 0.6667, 0.2322], ["N", 0.8333, 1.0, 0.2322], ["N", 0.6667, 0.1667, 0.2322], ["N", 0.8333, 0.5, 0.2322], ["N", 0.0, 0.8333, 0.2322], ["N", 1.0, 0.3333, 0.2322], ["H", 0.3333, 1.0, 0.2537], ["H", 0.1667, 0.1667, 0.2537], ["H", 0.3333, 0.5, 0.2537], ["H", 0.5, 0.8333, 0.2537], ["H", 0.6667, 0.6667, 0.2537], ["H", 0.6667, 0.1667, 0.2537], ["H", 0.8333, 0.5, 0.2537], ["H", 0.0, 0.8333, 0.2537], ["H", 1.0, 0.3333, 0.2537], ["O", 0.9104, 0.7733, 0.8225], ["N", 0.1563, 0.6641, 0.8042], ["La", 0.4865, 0.1769, 0.7666], ["La", 0.489, 0.8392, 0.6594], ["O", 0.4598, 0.5126, 0.964], ["La", 0.4362, 0.0973, 0.935], ["O", 0.2319, 0.8654, 0.9607], ["Ti", 0.1188, 0.4883, 0.7975], ["O", 0.1193, 0.2547, 0.7717], ["O", 0.3673, 0.9058, 0.897], ["O", 0.3886, 0.9225, 0.7926], ["La", 0.4908, 0.5919, 0.7478], ["O", 0.2924, 0.4278, 0.719], ["O", 0.722, 0.6782, 0.7618], ["O", 0.4937, 0.0037, 0.6291], ["O", 0.0046, 0.0109, 0.9581], ["O", 0.6916, 0.8891, 0.6322], ["O", 0.6054, 0.7243, 0.7067], ["O", 0.0748, 0.2874, 0.9001], ["La", 0.1488, 0.9091, 0.8017], ["O", 0.298, 0.128, 0.9014], ["O", 0.3373, 0.1885, 0.963], ["O", 0.8349, 0.1522, 0.9613], ["O", 0.9971, 0.9673, 0.7625], ["O", 0.7606, 0.4475, 0.8423], ["La", 0.8047, 0.5055, 0.6685], ["O", 0.663, 0.136, 0.9199], ["La", 0.4938, 0.1659, 0.6618], ["La", 0.9218, 0.6251, 0.8704], ["Ti", 0.6847, 0.0132, 0.9439], ["O", 0.4073, 0.6552, 0.9155], ["O", 0.2636, 0.054, 0.7369], ["N", 0.2238, 0.7541, 0.7406], ["La", 0.6074, 0.928, 0.807], ["O", 0.5801, 0.394, 0.6843], ["O", 0.1767, 0.8676, 0.8504], ["O", 0.3178, 0.1259, 0.6277], ["La", 0.0793, 0.8775, 0.6564], ["La", 0.7145, 0.5508, 0.8004], ["O", 0.7207, 0.9376, 0.9117], ["O", 0.4909, 0.396, 0.7722], ["O", 0.6536, 0.8252, 0.9614], ["Ti", 0.7668, 0.2913, 0.834], ["O", 0.2766, 0.5557, 0.7733], ["La", 0.1446, 0.5499, 0.6443], ["La", 0.0209, 0.2323, 0.855], ["O", 0.1595, 0.767, 0.6276], ["N", 0.0327, 0.0057, 0.8753], ["La", 0.1815, 0.2187, 0.9344], ["Ti", 0.8991, 0.9018, 0.8477], ["La", 0.8724, 0.8454, 0.9234], ["Ti", 0.5316, 0.6563, 0.9402], ["Ti", 0.3002, 0.9265, 0.7203], ["Ti", 0.1749, 0.9633, 0.8833], ["La", 0.2624, 0.707, 0.8521], ["La", 0.8461, 0.8063, 0.723], ["La", 0.685, 0.0062, 0.7259], ["O", 0.9939, 0.4377, 0.7631], ["La", 0.3236, 0.3396, 0.8063], ["N", 0.0315, 0.0416, 0.6329], ["La", 0.5482, 0.6275, 0.8714], ["O", 0.4076, 0.4074, 0.6287], ["O", 0.8278, 0.2562, 0.8685], ["O", 0.5111, 0.8031, 0.7654], ["O", 0.8612, 0.6685, 0.6325], ["O", 0.7115, 0.322, 0.7922], ["O", 0.6904, 0.3283, 0.6315], ["O", 0.5007, 0.7918, 0.8493], ["N", 0.9756, 0.5177, 0.9572], ["O", 0.9277, 0.318, 0.8138], ["O", 0.5286, 0.52, 0.8288], ["La", 0.6129, 0.0107, 0.8775], ["O", 0.145, 0.3622, 0.9614], ["O", 0.6383, 0.6264, 0.9168], ["O", 0.9839, 0.4466, 0.6801], ["O", 0.6139, 0.1155, 0.8324], ["O", 0.0653, 0.8137, 0.9066], ["O", 0.3024, 0.9349, 0.6817], ["O", 0.7927, 0.9859, 0.8427], ["O", 0.7881, 0.7507, 0.8719], ["O", 0.0972, 0.5802, 0.8857], ["O", 0.9441, 0.7245, 0.6921], ["Ti", 0.9816, 0.0906, 0.7838], ["O", 0.3719, 0.661, 0.626], ["La", 0.135, 0.5214, 0.7197], ["La", 0.4312, 0.4844, 0.6767], ["N", 0.2472, 0.2319, 0.6751], ["O", 0.8088, 0.0895, 0.7768], ["O", 0.4789, 0.0167, 0.7296], ["O", 0.1234, 0.3314, 0.6276], ["La", 0.8739, 0.1004, 0.6592], ["La", 0.2115, 0.7114, 0.9273], ["La", 0.1518, 0.1785, 0.7227], ["O", 0.8242, 0.676, 0.962], ["O", 0.8156, 0.4906, 0.9104], ["O", 0.0449, 0.0741, 0.8182], ["O", 0.7324, 0.2298, 0.7417], ["N", 0.9115, 0.0417, 0.7036], ["La", 0.92, 0.3341, 0.9207], ["O", 0.5253, 0.9791, 0.9637], ["Ti", 0.8077, 0.5111, 0.9478], ["O", 0.6633, 0.3437, 0.9618], ["Ti", 0.216, 0.2188, 0.6388], ["Ti", 0.8336, 0.2828, 0.7727], ["Ti", 0.315, 0.7527, 0.7729], ["O", 0.3234, 0.1381, 0.8006], ["O", 0.6582, 0.0558, 0.6801], ["O", 0.1984, 0.4514, 0.8303], ["O", 0.2899, 0.6209, 0.6806]]}, "definitions": "The barrier for holes is the channel's valence edge less the insulator's, and that for electrons is the insulator's conduction edge less the channel's. By our own rule, the glass's valence edge passes over one filled level for every 20 anions, which in oxides usually puts it 0.2 to 0.7 eV under the highest, and with nitrogen can put it further. Its conduction edge passes over up to as many empty levels that are spread over fewer than ten atoms.", "run_times": ["r²SCAN and HSE06 on the channel's crystal (4 atoms): 11 s on 16 vCPUs (Intel Xeon).", "melt, quench and vibrations of the glass with PET-MAD, 6 runs (95 atoms): 1,873 to 1,937 s each on 4 vCPUs (AMD EPYC).", "r²SCAN relaxation of the glass in the DFT code, 6 runs (95 atoms): 375 to 842 s each on 16 vCPUs (Intel Xeon).", "levels of the glass in the DFT code, once with HSE06 and twice with dielectric-dependent PBE0, 6 runs (95 atoms): 301 to 638 s each on 16 vCPUs (AMD EPYC, Intel Xeon).", "melt and quench of the insulator on the channel with PET-MAD, 10 runs (277 atoms): 719 to 3,154 s each on 16 vCPUs (AMD EPYC, Intel Xeon).", "r²SCAN relaxation of the stack in the DFT code, 10 runs (367 atoms): 475 to 1,443 s each on 16 vCPUs (AMD EPYC, Intel Xeon)."]}